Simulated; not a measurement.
{"formula": "CdS", "space_group": "P6_3mc", "property": "the band gap in LAK, TASK, mTASK or HLE17, semilocal stand-ins for a hybrid", "method": {"name": "a meta-GGA made for gaps, starting from the crystal as relaxed in r²SCAN+rVV10", "program": "VASP 6.6.1", "settings": {"functional": "LAK"}, "run_in": "LAK", "in_general": "Each meta-GGA is self-consistent on the ground state's structure and magnetic order, without spin–orbit coupling. In our tests against measured gaps, mean errors for s–p semiconductors and wide-gap insulators were: TASK +0.1 and −0.5 eV, mTASK +0.4 and +0.5, LAK −0.2 and −2.4, HLE17 −0.3 and −1.7, and r²SCAN −0.6 and −2.5. All were low for oxides with empty d shells, and TASK averaged −0.7 in oxides and fluorides. VASP gives the levels, and our own scripts find the band edges. Any check in GPAW calls Libxc through a wrapper of our own for LAK and HLE17, and makes some of its PAW files afresh."}, "structure": {"cell": {"a": 4.146, "c": 6.731}, "sites": [["Cd", "2b", "1/3", "2/3", 0], ["S", "2b", "1/3", "2/3", 0.3773]], "relaxed_in": "r²SCAN+rVV10", "starting_structure": "a measured one from the Crystallography Open Database"}, "values": {"band_gap_in_LAK_in_eV": 2.01, "excess_of_the_least_direct_gap_over_the_band_gap_in_LAK_in_eV": 0}, "notes_on_the_results": {"notes": ["Band gap in LAK, by VASP, on the structure that r²SCAN+rVV10 gave: 2.01 eV, direct, at Γ.", "Band gap in r²SCAN+rVV10 itself, by our DFT code in the ground state: 1.61 eV, direct, at Γ."]}, "run_times": {"this_calculation": ["VASP, LAK ground state and band-edge search (4 atoms, 144 k-points): 56 s on 16 vCPUs (Intel Xeon)."]}}